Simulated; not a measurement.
{"formula": "K2TbErSe4", "space_group": "P2/m", "property": "relaxed structure and formation energy", "method": {"name": "r²SCAN+rVV10", "program": "our DFT code"}, "notes": ["A learned potential took the relaxation's first steps, and DFT finished it. No distortion of lower symmetry was looked for, except any that an order of spins or orbitals brings, so the crystal may be unstable against one.", "The hull is built from a list of measured and predicted phases of these elements, in the same method. Most of those were relaxed by a learned potential and then loosely by DFT, which in a few left the potential's cell as it was.", "A label such as K1 counts that element's sites, in the structure's order.", "The formation energy is relative to bcc K, hcp Tb (taken without spin, though weak 5d moments would lower that metal by about 20 meV per atom in r²SCAN with 4f frozen), hcp Er (taken without spin, though weak 5d moments would lower that metal by about 20 meV per atom in r²SCAN with 4f frozen) and trigonal Se.", "Our list of phases has no other structure of this formula, so none was compared.", "Tb and Er are calculated as trivalent, with their 4f electrons held in the core, so those moments and levels are left out. Their PAW files are pslibrary's, regenerated with an added f projector that was set by agreement with VASP.", "Holding 4f in the core leaves false steps in formation energy from one lanthanide to the next. The energy above the hull mostly cancels these steps. A frozen 4f shell overstates the lanthanides' contraction. In our r²SCAN tests against measured cells, insulators' volumes were typically 2% too large with Pr or Nd and 1 to 2% too small with Dy to Tm, against 0.5% too large with Y, La or Lu.", "The gap in r²SCAN+rVV10 is usually too narrow, but the 4f levels that are left out, above all Pr's and Tb's, can really lie inside a wide gap, and make the real one narrower still."], "values": {"formation_energy_eV_per_atom": -2.055, "energy_above_hull_meV_per_atom": 0, "band_gap_eV": 2.23, "gap_is_direct": true, "least_direct_gap_eV": 2.23, "density_g_per_cm3": 5.29, "volume_Å3_per_atom": 28.26, "magnetic_order_without_4f_moments": "none", "dimensions_of_bonding": 3, "is_polar": false, "nearest_neighbours_Å": {"Er–Se": 2.85, "Tb–Se": 2.88, "K–Se": 3.25}, "neighbours": {"K1": "6 Se (4 at 3.27 and 2 at 3.28 Å) [KSe₆ octahedron, angles 79 to 101°]", "K2": "6 Se at 3.25 Å [KSe₆ octahedron, angles 79 to 101°]", "Tb": "6 Se at 2.88 Å [TbSe₆ octahedron, angles 86 to 94°]", "Er": "6 Se at 2.85 Å [ErSe₆ octahedron, angles 87 to 93°]", "Se1": "1 Er at 2.85 Å, 2 Tb at 2.88 Å and 3 K (2 at 3.25 and 1 at 3.28 Å)", "Se2": "2 Er at 2.85 Å, 1 Tb at 2.88 Å and 3 K (1 at 3.25 and 2 at 3.27 Å)"}, "lowest_mixture_of_other_formulas": [{"formula": "KErSe2", "space_group": "R-3m", "share_of_atoms": 0.5, "formation_energy_eV_per_atom": -2.05, "structure_is_by_analogy": true}, {"formula": "KTbSe2", "space_group": "R-3m", "share_of_atoms": 0.5, "formation_energy_eV_per_atom": -2.06, "structure_is_by_analogy": true}], "energy_above_that_mixture_meV_per_atom": 0}, "structure": {"cell": {"a": 7.203, "b": 4.157, "c": 7.924, "beta": 107.63}, "sites": [["K", "1a", 0, 0, 0], ["K", "1e", 0.5, 0.5, 0], ["Tb", "1f", 0, 0.5, 0.5], ["Er", "1g", 0.5, 0, 0.5], ["Se", "2m", 0.239, 0, 0.7078], ["Se", "2n", 0.2674, 0.5, 0.2936]], "relaxed_in": "r²SCAN+rVV10", "before_relaxation": {"source": "a calculated one from the Alexandria database", "space_group": "P2/m", "cell": {"a": 7.284, "b": 4.206, "c": 8.055, "beta": 107.55}, "sites": [["K", "1a", 0, 0, 0], ["K", "1e", 0.5, 0.5, 0], ["Tb", "1f", 0, 0.5, 0.5], ["Er", "1g", 0.5, 0, 0.5], ["Se", "2m", 0.2379, 0, 0.7054], ["Se", "2n", 0.268, 0.5, 0.2958]]}}, "notes_on_the_results": {"notes": ["Through its 6 Se, Tb shares edges with 2 Tb and 4 Er. Through its 6 Se, Er shares edges with 4 Tb and 2 Er. That count leaves out K.", "No moments survive from a start with parallel spins.", "The band gap is direct, at Γ. The conduction bands are as low at the zone-boundary point k = (0.5, 0.5, −0.5), to within 0.01 eV. Here k is in the reciprocal axes of the conventional cell."], "on_the_method": {"known_error": "On compounds with a large volume per atom in our tests, it missed measured formation enthalpies by 0.06 eV per atom and volumes by 1.7% on average. Its competing phases and elements may have used any of our builds. Put on one zero, their energies agreed within 0.13 meV per atom in nine of ten, but about one magnetic run in fifty ended in another state."}}, "run_times": {"relaxation_and_ground_state": ["The learned potential PET-OMat, first guess at the structure, which DFT may not use (8 atoms): 12 s on 4 vCPUs (AMD EPYC).", "Our DFT code, r²SCAN+rVV10 single point, 2 runs (8 atoms): 18 s (48 k-points, spin-polarised) and 21 s (168 k-points) on 4 vCPUs (Intel Xeon).", "Our DFT code, r²SCAN+rVV10 relaxation (8 atoms, 48 k-points, 5 steps): 19 s on 4 vCPUs (Intel Xeon).", "Our DFT code, r²SCAN+rVV10 single point with band energies (8 atoms, 48 k-points, bands at 96 k-points): 9 s on 16 vCPUs (Intel Xeon).", "Our DFT code, r²SCAN+rVV10 single point with band energies (8 atoms, 48 k-points, bands at 21 k-points): 19 s on 4 vCPUs (Intel Xeon).", "Together these used 8.3 vCPU-minutes."]}}